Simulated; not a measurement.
{"step": "Cu(dmap)* → Cu* + dmap*", "abbreviations": {"dmap": "1-dimethylamino-2-propoxide, C5H12NO"}, "face": "η₂-CuAl(001)", "about": "Part of a network of reactions for the thermal atomic layer deposition of CuAl on itself. The slab was cut from the crystal at rev-vdW-DF2's lattice (a = 12.064, b = 4.085, c = 6.914 Å), and is 11.3 Å thick, with its lowest 70% of atoms held and Al and Cu outermost. That cell is monoclinic, with β = 124.9°. In rev-vdW-DF2 it had the lowest surface energy of 43 endings of 6 low-index faces that aren't polar, each in its smallest cell, at chemical potentials midway between those of the film's equilibria with its two neighbouring solids. In rev-vdW-DF2's tests of this slab with Cl, CO and an adatom, a finer k-mesh than the energies' moved an energy of adsorption by up to 0.02 eV (1.6%), a wider cell (where the site was the same) by 0.01 eV (1.1%), and more held layers by 0.05 eV (3.6%), where the percentages are of those energies' mean size. The film is taken to be this form of the crystal, though it may grow in another, or be amorphous.", "method": "Plane-wave PAW DFT in our DFT code. rev-vdW-DF2 made the structures and vibrations, from starts that learned potentials proposed, and r²SCAN+rVV10, optB88-vdW and RPBE are single points on those structures. optB88-vdW is close kin to rev-vdW-DF2, so their agreement shows little, and RPBE has no dispersion, so it binds large fragments too weakly. A star marks what is adsorbed. Each fragment is alone in its cell on a clean face, where a film that grows is crowded and rough. Energies are electronic, with no zero-point energy unless they say so. The slab is Al60Cu55, with its lowest 80 atoms held, in a cell of 1.23 nm² by 30 Å, with a dipole correction. Its k-mesh is 2×2 shifted for structures and 3×3 shifted for energies, which are extrapolated from a Gaussian smearing of 0.2 eV. Each energy had a search for lower electronic states. rev-vdW-DF2's also tested for a magnet, and the other methods have spin only where it found one. Wavenumbers are with the slab held still, so by the reduced mass the stretch of a bond to one of its atoms is too low, by up to about half where that atom is much the lighter. Reactants and products are each at their lowest found, and apart, from runs that aren't among those timed here. Atoms count as bonded within 1.22 times the sum of their covalent radii plus 0.1 Å, and hollows of different stacking aren't told apart.", "search": "The learned potential PET-MAD began 32 scans, and refined the lowest, which it also tried at 24 other places. Another learned potential climbed from 32 copies of the lowest tops. DFT tried 3 of the lowest paths, and a lower one may exist. Moves between sites and conformers are taken to be faster than the step. One calculator jumped between all these structures, which is the likely cause of any warning on its trajectory's energy.", "known_errors": ["Against 15 barriers of small molecules on Ru, Rh, Ir and NiAl, derived from measurements (three are those of functionals that match molecular beams, one of them RPBE), the mean absolute error was 0.41 eV (46% of the mean size) in rev-vdW-DF2, 0.50 (55%) in r²SCAN+rVV10, 0.35 (39%) in optB88-vdW and 0.16 (18%) in RPBE. On average rev-vdW-DF2 put the 7 from the gas 0.56 eV (77%) too low, the 5 splittings on the surface 0.29 eV (31%) too low and the 3 recombinations 0.28 eV (22%) too high. In rev-vdW-DF2, 29 differences between them of over 0.2 eV (0.87 on average) were 58% off, and 86% had the right sign. So rev-vdW-DF2 missed our pass mark (0.2 eV and 25%, with differences under 50% off and 85% right in sign). RPBE met it. Trends between faces are barely tested. No measured case had a halogen, a precursor or a large ligand, or was on Mo or a silicide.", "In all 26 whole reactions that were checked against tabulated enthalpies (of metal halides, carbonyls and RuO₄), all four methods put the way from the gaseous precursor to the film too far uphill, by a mean 1.6 to 1.9 eV a molecule (47% to 57% of the mean size). Their spread doesn't show this error, and how it's shared among the steps is unknown.", "A random 162 steps were searched again on PET-MAD alone, about three times as hard and from another seed. In rev-vdW-DF2 its top was over 0.1 eV lower (about 14% of a typical barrier) in 24, and that much higher in 11. Only 10 of the lower ones were converged saddles that lead to the products, and those were at most 0.5 eV lower.", "As a test of the program alone, VASP made r²SCAN+rVV10 single points on the same structures for 1099 steps of smaller fragments without spin. Its barriers differed from our DFT code's by a mean 0.004 eV (0.6% of their mean size), and by at most 0.03."], "outcome": "The top is a saddle that was converged on DFT's forces, with a negative curvature along its mode. DFT relaxations from its two sides gave the structures before and after it. Those could stop at 0.05 eV/Å, so either may be a shelf and no true minimum. It's the highest point of a path of several stages, not all of which DFT followed.", "top_above_the_reactants_eV": {"rev-vdW-DF2": 0.54, "r²SCAN+rVV10": 0.78, "optB88-vdW": 0.46, "RPBE": 0.64, "range": "0.32 eV, 53% of their mean size (0.32 eV without RPBE)"}, "reaction_energy_eV": {"rev-vdW-DF2": 0.02, "r²SCAN+rVV10": 0.34, "optB88-vdW": -0.05, "RPBE": 0.25, "range": "0.39 eV, 236% of their mean size (0.39 eV without RPBE)", "signs": "differ"}, "rates": {"about": "By transition-state theory, at kT/h over the highest in free energy of the top and the two sides, with no tunnelling, diffusion or count of equivalent paths. Where two fragments meet, a constant is per site, and is to be multiplied by both coverages. The adsorbate's atoms vibrate harmonically on a rigid slab, with imaginary modes and those under 50 cm⁻¹ raised to that, which understates the entropy of what is loosely bound.", "°C": [200, 300, 400], "forward": {"rev-vdW-DF2_zero_point_change_to_the_top_eV": -0.03, "rev-vdW-DF2_prefactor_over_the_top_at_300_°C_per_s": "2.5e+12", "log10_rate_constant_per_s": {"rev-vdW-DF2": [7.0, 7.9, 8.6], "r²SCAN+rVV10": [4.3, 5.8, 6.8], "optB88-vdW": [7.8, 8.6, 9.2], "RPBE": [5.8, 7.0, 7.8], "range": [3.5, 2.8, 2.4], "range_without_RPBE": [3.5, 2.8, 2.4]}}, "backward": {"rev-vdW-DF2_zero_point_change_to_the_top_eV": -0.03, "rev-vdW-DF2_prefactor_over_the_top_at_300_°C_per_s": "5.1e+12", "log10_rate_constant_per_s": {"rev-vdW-DF2": [7.6, 8.5, 9.1], "r²SCAN+rVV10": [8.2, 9.0, 9.6], "optB88-vdW": [7.5, 8.5, 9.1], "RPBE": [8.8, 9.5, 10.0], "range": [1.3, 1.0, 0.9], "range_without_RPBE": [0.7, 0.5, 0.5]}}}, "in_rev-vdW-DF2": {"apart": {"Cu(dmap)*": "Cu to 3 Al and 2 Cu; O to 1 Al", "Cu*": "Cu to 3 Al and 2 Cu", "dmap*": "O to 2 Al; N to 1 Al"}, "along_the_path": {"before": {"eV_against_the_top_on_the_structures_mesh": -0.43, "parting_Cu1–N12_Å": 2.06, "bonded": "Cu to 3 Al and 2 Cu; O to 2 Al"}, "top": {"eV_against_the_top_on_the_structures_mesh": 0.0, "parting_Cu1–N12_Å": 2.79, "bonded": "Cu to 3 Al and 2 Cu; O to 2 Al"}, "after": {"eV_against_the_top_on_the_structures_mesh": -0.27, "parting_Cu1–N12_Å": 3.45, "bonded": "Cu to 3 Al and 2 Cu; O to 2 Al; N to 1 Al"}}, "at_the_top": {"bonds_to_the_slab_Å": {"Cu1–Cu(s)": [2.41, 2.49], "Cu1–Al(s)": [2.43, 2.5, 2.51], "O8–Al(s)": [1.91, 1.98]}, "own_bonds_Å": {"C2–C6": 1.52, "C6–O8": 1.44, "C6–C9": 1.52, "C9–N12": 1.47, "N12–C13": 1.46, "N12–C17": 1.47}, "bader_charge_e": -1.65, "bader_charges_e": {"Cu1": -0.73, "C2": 0.01, "C6": 0.47, "O8": -1.42, "C9": 0.32, "N12": -0.98, "C13": 0.32, "C17": 0.3}, "work_function_eV": {"clean": 4.09, "with_it": 3.2}, "d_band_centre_of_the_bonded_atoms_when_clean_eV": -3.68, "largest_move_of_a_slab_atom_Å": 0.83, "wavenumbers_cm-1": "43i 40 73 87 117 140 143 154 165 173 200 229 250 260 302 343 415 418 456 502 559 822 837 906 918 1015 1023 1048 1070 1078 1115 1143 1181 1242 1265 1298 1307 1356 1365 1387 1407 1422 1425 1431 1436 1441 1442 1446 2840 2844 2861 2878 2933 2960 2963 2974 3000 3010 3015 3026", "structure_Å": "Cu1 0.00 0.00 1.04; C2 -4.83 0.91 3.41; H3 -4.88 0.63 4.47; H4 -5.14 1.96 3.30; H5 -5.54 0.29 2.86; C6 -3.41 0.72 2.88; H7 -3.11 -0.34 3.00; O8 -3.37 1.03 1.47; C9 -2.43 1.64 3.60; H10 -2.69 2.67 3.32; H11 -2.57 1.54 4.70; N12 -1.04 1.39 3.23; C13 -0.20 2.56 3.51; H14 -0.58 3.43 2.96; H15 -0.19 2.79 4.60; H16 0.83 2.36 3.18; C17 -0.51 0.22 3.93; H18 -1.11 -0.67 3.72; H19 -0.49 0.38 5.03; H20 0.52 0.02 3.60; Cu(s) -0.01 0.15 -1.37; Al(s) -1.80 1.61 0.41; Al(s) 2.24 -0.25 -0.07; Cu(s) 1.12 1.97 0.03; Al(s) -1.22 -1.93 0.20; Al(s) -4.54 0.25 0.17"}}, "notes_on_the_results": {"doubts": ["The top moves an atom of the slab by 0.83 Å, so it doesn't simply lie on the face as that was cut."]}, "run_times": ["a search for a fragment's poses with the learned potential PET-MAD (135 atoms): 1,109 s on 16 vCPUs (AMD EPYC).", "a search for a step's saddles with the learned potential PET-MAD (135 atoms): 5,523 s on 16 vCPUs (Intel Xeon).", "rev-vdW-DF2 search for a saddle and its ends in our DFT code, with the learned potential PET-MAD choosing the steps, 2 runs (135 atoms): 1,025 to 1,125 s each on 16 vCPUs (AMD EPYC, Intel Xeon).", "rev-vdW-DF2 relaxation of a slab in our DFT code (115 atoms): 109 s on 16 vCPUs (Intel Xeon).", "rev-vdW-DF2 single point on a slab in our DFT code, with a search for lower electronic states, 3 runs (115 to 135 atoms): 36 to 1,515 s each on 16 vCPUs (AMD EPYC, Intel Xeon).", "r²SCAN+rVV10 single point on a slab in our DFT code, with a search for lower electronic states, 2 runs (115 to 135 atoms): 228 to 502 s each on 16 vCPUs (AMD EPYC, Intel Xeon).", "optB88-vdW single point on a slab in our DFT code, with a search for lower electronic states, 2 runs (115 to 135 atoms): 77 to 135 s each on 16 vCPUs (AMD EPYC, Intel Xeon).", "RPBE single point on a slab in our DFT code, with a search for lower electronic states, 2 runs (115 to 135 atoms): 85 to 204 s each on 16 vCPUs (AMD EPYC, Intel Xeon).", "searches for saddles and their ends with a learned potential, and not DFT (135 atoms): 27 s on one shared H100.", "rev-vdW-DF2 force constants of an adsorbate by finite differences in our DFT code, 4 runs (135 atoms): 858 to 1,525 s each on 16 vCPUs (Intel Xeon)."]}